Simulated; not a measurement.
{"formula": "CsK2MnBr5", "space_group": "I4/mcm", "property": "relaxed structure and formation energy", "method": {"name": "r²SCAN+U+rVV10 (U = 1.7 eV on Mn)", "program": "dft", "known_error": "On oxides and halides with a U in our tests, it missed measured formation enthalpies by 0.03 eV per atom and volumes by 2% on average. Its competing phases and elements may have used any of our builds. Put on one zero, their energies agreed within 0.13 meV per atom in nine of ten, but about one magnetic run in fifty ended in another state."}, "notes": ["A learned potential took the relaxation's first steps, and DFT finished it. No distortion of lower symmetry was looked for, except any that an order of spins or orbitals brings, so the crystal may be unstable against one.", "The hull is built from a list of measured and predicted phases of these elements, in the same method. Most of those were relaxed by a learned potential and then loosely by DFT, which in a few left the potential's cell as it was.", "The energies of the metals with a U, and of O₂, F₂ and Cl₂, each have a shift that is fitted to measured formation enthalpies.", "A label such as Br1 counts that element's sites, in the structure's order.", "The formation energy is relative to bcc Cs, bcc K, Mn's fitted energy and solid Br₂.", "Our list of phases has no other structure of this formula, so none was compared.", "In our tests on five chlorides and bromides, the gap in r²SCAN with a U was up to 1.5 eV too narrow.", "r²SCAN+U+rVV10 can choose the wrong magnetic order, or give one to a crystal that really has none."], "values": {"formation_energy_eV_per_atom": -1.769, "energy_above_hull_meV_per_atom": 23, "band_gap_eV": 4.14, "gap_is_direct": false, "least_direct_gap_eV": 4.23, "density_g_per_cm3": 3.67, "volume_Å3_per_atom": 33.49, "magnetic_order": "antiferromagnetic", "kind_of_order_is_decided_in_this_method": true, "net_moment_μB_per_formula_unit": 0.0, "dimensions_of_bonding": 3, "is_polar": false, "nearest_neighbours_Å": {"Mn–Br": 2.49, "K–Br": 3.24, "Cs–Br": 3.76}, "neighbours": {"Cs": "10 Br (2 at 3.76 and 8 at 3.77 Å)", "K": "8 Br (2 at 3.24, 2 at 3.38 and 4 at 3.50 Å)", "Mn": "4 Br at 2.49 Å [MnBr₄ tetrahedron, angles 100 to 114°]", "Br1": "4 K at 3.38 Å and 2 Cs at 3.76 Å", "Br2": "1 Mn at 2.49 Å, 3 K (1 at 3.24 and 2 at 3.50 Å) and 2 Cs at 3.77 Å"}, "shortest_distances_of_other_pairs_Å": {"K–K": 4.0}, "lowest_mixture_of_other_formulas": [{"formula": "CsMnBr3", "space_group": "P6_3/mmc", "share_of_atoms": 0.556, "formation_energy_eV_per_atom": -1.643, "structure_is_from": "the Materials Project"}, {"formula": "KBr", "space_group": "Fm-3m", "share_of_atoms": 0.444, "formation_energy_eV_per_atom": -1.979, "structure_is_from": "the Materials Project"}], "energy_above_that_mixture_meV_per_atom": 23}, "structure": {"cell": {"a": 8.958, "c": 15.024}, "sites": [["Cs", "4a", 0, 0, 0.25], ["K", "8h", 0.1578, 0.6578, 0], ["Mn", "4b", 0, 0.5, 0.25], ["Br", "4c", 0, 0, 0], ["Br", "16l", 0.1508, 0.6508, 0.3567]], "relaxed_in": "r²SCAN+U+rVV10 (U = 1.7 eV on Mn)", "before_relaxation": {"source": "a calculated one from the Alexandria database", "space_group": "I4/mcm", "cell": {"a": 9.313, "c": 15.235}, "sites": [["Cs", "4a", 0, 0, 0.25], ["K", "8h", 0.1639, 0.6639, 0], ["Mn", "4b", 0, 0.5, 0.25], ["Br", "4c", 0, 0, 0], ["Br", "16l", 0.1452, 0.6452, 0.3546]]}}, "notes_on_the_results": {"notes": ["The lowest orders that were compared lie within 1 meV per magnetic atom of each other, so in this method the crystal would order only below about 10 K, if at all, unless other pairs of spins couple more strongly.", "Occupations of the d shells' natural orbitals, out of 1 for each spin, with U = 1.7 eV on Mn: Mn, majority 1.00 × 3, 0.99 × 2 and minority 0.09 × 2, 0.06, 0.04 × 2.", "The band gap is indirect, from the zone-boundary point k = (0, 0, 1) to Γ. The least direct gap lies at the zone-boundary point k = (0, 0, 1). Here k is in the reciprocal axes of the conventional cell."]}, "run_times": {"relaxation_and_ground_state": ["The learned potential PET-OMat, first guess at the structure, which DFT may not use (18 atoms): 12 s on 4 vCPUs (AMD EPYC).", "r²SCAN+U+rVV10 single point, 4 runs (18 atoms, spin-polarised): from 20 s (16 k-points, light settings) to 29 s (16 k-points) on 4 vCPUs (Intel Xeon), summing to 1.7 min.", "r²SCAN+U+rVV10 single point, 7 runs (spin-polarised): from 11 s (36 atoms, 8 k-points, light settings) to 25 s (36 atoms, 16 k-points, light settings) on 16 vCPUs (Intel Xeon), summing to 2.0 min.", "r²SCAN+U+rVV10 relaxation (18 atoms, 16 k-points, spin-polarised, 6 steps): 22 s on 16 vCPUs (Intel Xeon).", "r²SCAN+U+rVV10 single point with band energies, 3 runs (18 atoms, 75 k-points, spin-polarised): from 23 s (bands at 13 k-points) to 40 s (bands at 37 k-points) on 16 vCPUs (Intel Xeon), summing to 89 s.", "Together these used 69 vCPU-minutes."]}}